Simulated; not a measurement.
{"formula": "Rb2(C6HO4Cl2)2(C6H2O4Cl2)·6H2O", "space_group": "P-1", "property": "point defect", "of": {"defect": "F on O's site", "site": ["O", "2i", 0.1826, 0.9565, 0.1061]}, "method": {"name": "r²SCAN+rVV10 supercell at one k-point, searched from several starting structures in PBEsol, corrected for its size, and set against HSE06's band edges", "program": "VASP 6.6.1, with our DFT code for the band edges and the permittivity, and pydefect 0.10.1 for the correction"}, "notes": ["Only the nearest neighbours are listed, so longer bonds may be left out.", "The remaining notes are on the crystal's structure and ground state.", "The gap in r²SCAN+rVV10 is typically 20 to 30% too narrow, by our tests."], "caution": "Some of these results are doubtful; see the notes after them.", "values": {"stable_charges": null, "transition_levels": null, "formation_energy_with_fermi_level_at_valence_band_top_eV": null, "formation_energy_with_fermi_level_in_mid_gap_eV": null}, "structure": {"cell": {"a": 9.085, "b": 9.1, "c": 9.418, "alpha": 93.26, "beta": 97.67, "gamma": 117.9}, "sites": [["Rb", "2i", 0.1701, 0.2611, 0.0512], ["H", "2i", -0.0067, 0.3363, 0.5475], ["H", "2i", 0.0455, 0.9397, 0.7001], ["H", "2i", 0.0871, 0.2219, 0.4119], ["H", "2i", 0.162, 0.4857, 0.5195], ["H", "2i", 0.144, 0.0445, 0.3989], ["H", "2i", 0.2314, 0.4001, 0.7164], ["H", "2i", 0.3674, 0.5553, 0.8281], ["H", "2i", 0.433, 0.3697, 0.804], ["C", "2i", 0.3122, 0.7909, 0.1621], ["C", "2i", 0.312, 0.9444, 0.1365], ["C", "2i", 0.3334, 0.9862, 0.4679], ["C", "2i", 0.3564, 0.8362, 0.4933], ["C", "2i", 0.3688, 0.9141, 0.8174], ["C", "2i", 0.3713, 0.0689, 0.804], ["C", "2i", 0.4578, 0.7773, 0.1804], ["C", "2i", 0.4743, 0.1406, 0.4757], ["C", "2i", 0.4843, 0.1021, 0.1468], ["O", "2i", 0.0765, 0.1343, 0.3374], ["O", "2i", 0.1125, 0.3716, 0.5447], ["O", "2i", 0.1769, 0.952, 0.4414], ["O", "2i", 0.1826, 0.9565, 0.1061], ["O", "2i", 0.2282, 0.6986, 0.4847], ["O", "2i", 0.2446, 0.0901, 0.7807], ["O", "2i", 0.3087, 0.432, 0.8102], ["O", "2i", 0.4521, 0.6328, 0.1877], ["O", "2i", 0.4818, 0.2336, 0.1216], ["Cl", "2i", 0.1192, 0.6162, 0.1529], ["Cl", "2i", 0.1755, 0.7351, 0.7981], ["Cl", "2i", 0.4555, 0.3169, 0.4522]], "relaxed_in": "r²SCAN+rVV10", "starting_structure": "a measured one from the Crystallography Open Database"}, "ground_state": {"method": "r²SCAN+rVV10", "program": "our DFT code", "energy_above_hull_meV_per_atom": 216, "magnetic_order": "none"}, "notes_on_the_results": {"notes": ["Charges from +1 to −1 were calculated, in a supercell of 120 atoms whose images lie 9.4 Å apart. There, at one mean-value k-point, away from Γ, VASP relaxed twelve defect structures with PBEsol, and then, with r²SCAN+rVV10, the best at each charge that the defect held. A relaxation stops, often at its first step in the second functional, once it is predicted to gain under 4 meV more in the first or 8 meV in the second, and that gain is counted. One that runs out of steps may have up to 50 meV left. The size correction (after Kumagai and Oba) uses a static permittivity of 5.1 to 8.7 by axis. Of two sites it is on the one that is lowest at a charge of +1, by 0.26 eV in PBEsol. Its other charges were started only there, and on another site its levels may differ. Of the nine sites that O has, only three were calculated.", "The band edges are HSE06's, by our DFT code, 2.0 eV apart. Aligned by the mean electrostatic potential, HSE06's valence-band top lies 0.35 eV below r²SCAN+rVV10's, and its conduction-band bottom 0.27 eV above r²SCAN+rVV10's, whose gap is 1.41 eV with the supercell's settings. Unless it is said below, a deep level stays put while those edges move, so its depth changes by that edge's shift.", "The defect's levels aren't settled, since at a charge of 0 and −1 a run didn't finish or didn't settle.", "The study goes on without counting those runs of the defect, so none of the numbers below is settled. As the Fermi level rises through the gap, the defect's charge goes from +1 to 0, then −1. (+1/0) lies 1.16 eV above the valence-band top and 0.86 eV below the conduction-band bottom. (0/−1) lies 1.21 eV above the valence-band top and 0.81 eV below the conduction-band bottom. A missing state could only deepen the donor level.", "At a charge of +1, it has 1 C at 1.34 Å, where O had 1 C at 1.23 Å. At a charge of 0, with one unpaired electron and 75% of the atoms' spin on two C and three O, it has 1 C at 1.35 Å, where O had 1 C at 1.23 Å. At a charge of −1, it has 1 C at 1.37 Å, where O had 1 C at 1.23 Å.", "Formation energy, not settled: 0.67 eV with the Fermi level in mid-gap (−0.34 eV at the valence-band top and 0.01 eV at the conduction-band bottom), with chemical potentials, counted from the elements at 0 K, of −2.94 eV for F and −2.08 eV for O, in equilibrium with elemental C, solid CO₂ from the Materials Project, solid (H₃O)Cl from the Materials Project, solid (H₃O)Cl·2H₂O from the Materials Project and solid (H₃O)F from the Materials Project. By these energies the crystal can't form from Cl₂, H₂ and O₂ at 1000 K and 1 bar (−1.20 eV for Cl, −0.71 eV for H and −1.10 eV for O), so, of the growths that its competing phases allow, the one that needs the least of those gases is taken, whether or not it is the best. Where the energy is below zero, the defect would form until it had moved the Fermi level. These energies put the crystal 216 meV per atom above its competing phases of other formulas, so it is taken as level with them, which narrows the chemical potentials' range or fixes them.", "At a charge of 0 the defect can capture a hole from the valence-band top, which frees 1.16 eV. Its luminescence isn't settled, since its levels aren't, so these numbers are only for information. The atoms then move, by 3.4 amu^½ Å in mass-weighted distance, and give 0.96 eV to phonons, so the emission peaks at 0.21 eV. Of that relaxation, 0.18 eV is the correction for the cell's size, mostly for the ions' polarisation beyond it. The motion and its forces are only those within the cell. By the forces that set off that motion, the phonons' mean energy is 85 meV, and so the Huang–Rhys factor is 11. That makes the band 0.67 eV wide at half its height in the cold, and 0.70 eV at 300 K. The two states' parabolas cross 0.01 eV up, which is the classical barrier to capture without light. Any error in HSE06's gap passes into these energies.", "At a charge of 0 and −1 at least one starting structure didn't settle, or rearranged the whole cell, and is left out. It didn't settle on every site, so a lower one may have been missed.", "The remaining notes are on the crystal's structure and ground state.", "Its volume ends 7% smaller than in the measured structure from which it began.", "The crystal's strongest bonds, judged by their lengths, formed layers before its relaxation, and now form a three-dimensional network."], "on_the_method": {"known_error": "Twenty donors' levels were 0.15 eV from measured ones on average, but the seven deeper than 0.1 eV were 0.4 off and the worst 1.4; formation energies were 0.5 eV off for Schottky and Frenkel pairs, nearly all in halides, and a like calculation of neutral oxygen vacancies was 0.8 eV off."}}, "run_times": {"this_property": ["Our DFT code, r²SCAN single point, 2 runs (60 atoms): 12 s (18 k-points) and 28 s (60 k-points) on 16 vCPUs (AMD EPYC).", "Our DFT code, r²SCAN single point with band energies, 3 runs (60 atoms): from 18 s (18 k-points, bands at 22 k-points) to 38 s (18 k-points, bands at 96 k-points) on 16 vCPUs, summing to 77 s.", "Our DFT code, HSE06 single point with band energies (60 atoms, 18 k-points, bands at 1 k-point): 6.0 min on 32 vCPUs (AMD EPYC).", "Our DFT code, r²SCAN DFPT Γ-point phonons, permittivity and Born charges with their ground state (60 atoms, 48 k-points, further k-points of its own for the field's response): 13 min on 16 vCPUs (AMD EPYC).", "pydefect, finite-size charge corrections, 13 runs: 2 to 4 s each on 4 vCPUs (AMD EPYC), summing to 44 s.", "Its runs, timed or not, include those on the perfect crystal, and any on an element, but not those behind its hull of competing phases."]}}